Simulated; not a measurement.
{"formula": "Mg5AgAu6", "space_group": "Immm", "property": "Mössbauer parameters", "of": {"nucleus": "197Au"}, "method": {"name": "r²SCAN", "program": "dft", "known_error": "Those of linear gold(I) were 11 to 38% too small, and those of square-planar gold(III) up to 1.9 mm/s off, most of all where the measured one is near zero."}, "notes": ["Spin–orbit coupling is left out, which can move the gradients at and beside Au. In our tests it moved some heavy elements' by next to nothing, and Bi's in Bi₂Se₃ by over half.", "The line was fitted to shifts from −1.47 to +2.45 mm/s, so one outside that range may be further off."], "caution": "Some of these results are doubtful; see the notes after them.", "values": {"sites": {"Au1": {"isomer_shift_mm_per_s": null, "quadrupole_splitting_mm_per_s": 0.79, "Vzz_1e21_V_per_m2": 7.37, "asymmetry": 0.27, "Vzz_axis": "along c"}, "Au2": {"isomer_shift_mm_per_s": null, "quadrupole_splitting_mm_per_s": -0.47, "Vzz_1e21_V_per_m2": -4.4, "asymmetry": 0.13, "Vzz_axis": "along its bonds to Ag and Mg"}}}, "structure": {"cell": {"a": 4.641, "b": 6.484, "c": 13.921}, "sites": [["Mg", "2a", 0, 0, 0], ["Mg", "4i", 0, 0, 0.3392], ["Mg", "4j", 0.5, 0, 0.1683], ["Ag", "2d", 0.5, 0, 0.5], ["Au", "4h", 0, 0.2632, 0.5], ["Au", "8l", 0, 0.244, 0.1712]], "relaxed_in": "r²SCAN", "starting_structure": "a calculated one from the Alexandria database"}, "ground_state": {"method": "r²SCAN", "program": "dft", "energy_above_hull_meV_per_atom": 3, "magnetic_order": "none"}, "notes_on_the_results": {"notes": ["The parameters are for atoms at rest. Velocities are for the γ ray of 77.3 keV. The splitting has the sign of eQVzz, for the ground level's tabulated quadrupole moment Q of +547 mb (Stone, IAEA, INDC(NDS)-0833, 2021). A site's number counts its element's sites in the structure's order.", "At Au1 the isomer shift comes out as +3.83 mm/s.", "At Au1, a coarser mesh of k-points changes the quadrupole splitting by 0.04 mm/s.", "At Au2 the isomer shift comes out as +3.90 mm/s.", "At Au2, a coarser mesh of k-points changes the quadrupole splitting by 0.08 mm/s.", "By Löwdin's projections in the DFT code, Au1's d orbitals hold 9.83 electrons, and dxy + dx²−y² − (dxz + dyz)/2 − dz² is 0.00, with z along the axis of Vzz; Au2's d orbitals hold 9.83 electrons, and dxy + dx²−y² − (dxz + dyz)/2 − dz² is 0.00, with z along the axis of Vzz. These counts move charge from anions to cations, so they compare only between sites with like neighbours, and to about 0.03 electron. A positive imbalance makes Vzz more positive, but uneven p orbitals, which aren't counted, often outweigh it.", "The isomer shift is against a source in Pt, from the density at the nucleus by a straight line that is fitted to the measured shifts of 12 sites. It misses those by nearly a fifth of their range, so the shift isn't given as a value."]}, "run_times": {"this_property": ["r²SCAN single point with electric field gradients (12 atoms, 960 k-points): 2.7 min on 4 vCPUs (Intel Xeon).", "r²SCAN single point with electric field gradients on a coarser k-mesh as a check (12 atoms, 480 k-points): 82 s on 4 vCPUs (Intel Xeon).", "r²SCAN single point (12 atoms, 432 k-points): 15 s on 16 vCPUs (AMD EPYC).", "Together these used 20 vCPU-minutes."]}}